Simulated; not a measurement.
{"material": "I-42m V₃S(110) on Im-3m Ta(110)", "family": "joints between two conductors", "design": {"substrate": "Ta", "film": "V3S", "fit": 1}, "method": "One abrupt interface between two stoichiometric slabs in vacuum, at 0 K, with the film strained to the substrate. Indices are on the axes of each space group's standard setting. Each crystal was relaxed beforehand in r²SCAN+rVV10 in VASP. The learned potential PET-MAD ranked its faces and endings, and with D3 chose the arrangement, and but for magnetic metals and some other magnets set the film's thinning and inner displacements and each slab's far face, which DFT holds as they are. r²SCAN+rVV10 in our DFT code (PAW, 480 eV, dipole correction) relaxed up to 6 Å on each side of the interface, and the same atoms of each slab alone, for up to three pairs of endings. The values are those of the pair with the highest work of separation less the cost of its two cuts, which is the potential's less what the bare slabs gain in DFT.", "check_against_measurements": {"summary": "The works were compared with published values for 30 pairs. The 6 pairs of solid elements, whose values rest on estimated surface energies, were 0.27 J/m² off (root mean square), but the 24 of a metal on a carbide, nitride or boride, mostly measured as liquid drops and then raised by 28% (the median by which the solid metals' calculated surface energies exceed their liquids' measured surface tensions), were 1.3 J/m² too high on average, and their differences hardly beat predicting none (1.15 against 1.26 J/m²). The work functions of 41 faces, nearly all of elements, were 0.31 eV off, and 0.11 eV too low on average. Works between other compounds, and the distance, are unchecked. About a fifth of the library was added after this comparison: most of its magnets, ordered alloys and semimetals, every crystal of over 24 atoms, and those with Pr, Nd or a noble gas.", "properties": {"work of separation": {"bar": "missed, with an error in a change of 1.18 J/m², against a bar of 0.45 and 1.44 for predicting no change", "least_change_taken_as_resolved": "1.45 J/m²"}, "contact potential": {"bar": "missed, with an error in a change of 0.41 eV, against a bar of 0.30 and 0.82 for predicting no change", "least_change_taken_as_resolved": "0.45 eV"}}}, "warnings": ["Nothing tests how far the two crystals would react in time, or whether this interface could be grown. Other faces, endings or oxygen contents can give very different values."], "substrate": {"formula": "Ta", "space_group": "Im-3m", "lattice_lengths_A": [3.294, 3.294, 3.294], "face": "(110)", "cells_in_the_ending": 1, "outer_planes_before_relaxing": "Ta, Ta at 2.3 Å", "bare_work_function_eV": 4.96}, "film": {"formula": "V3S", "space_group": "I-42m", "lattice_lengths_A": [9.382, 9.382, 4.521], "face": "(110)", "cells_in_the_ending": 1, "outer_planes_before_relaxing": "V₃, S₂ at 0.7 Å, V at 1.4 Å, V₄ at 2.7 Å", "on_the_relaxed_bare_face": "each element's outermost atom lies at a depth of 0.0 Å for V and 0.0 Å for S", "note": "The lattice lengths are the unstrained crystal's, and the bare levels the strained film's.", "bare_work_function_eV": 3.56}, "fit": "2 cells of V₃S(110) on 8 of Ta(110), with [001] along [1-10], in 61.4 Å² and 104 atoms; the film is strained by +3.0% and −0.7% in the plane and −1.1% along its normal", "values": {"work_of_separation_J_per_m2": 4.0, "shortest_distance_across_A": 2.5, "contact_potential_eV": -1.4}, "standard_errors": {}, "definitions": {"work_of_separation_J_per_m2": "The energy to part the interface into two relaxed slabs, with the film still strained.", "shortest_distance_across_A": "The shortest distance between an atom of the substrate and one of the film.", "contact_potential_eV": "The film's work function less the substrate's, on the bare faces that join."}, "search": ["the learned potential PET-MAD, with D3's dispersion, relaxed 32 placings, and has a work of separation of 4.58 J/m² for this one", "V₃S ends, before relaxing and in one cell of its face, in V₃, S₂ at 0.7 Å, V at 1.4 Å, V₄ at 2.7 Å"], "other_endings": [], "bonding": "shortest distance across 2.50 Å (V–Ta, the film's atom first); contacts within 1.17 times their covalent radii and 0.7 Å of both atoms' shortest: V–Ta 32.6 per nm² at 2.50–3.22 Å, S–Ta 13.0 per nm² at 2.54–3.14 Å", "structure": {"cell_A": [[-3.804, 2.69, 0.0], [-7.607, -10.758, 0.0], [0.0, 0.0, 35.84]], "symbols": "Ta Ta Ta Ta Ta Ta Ta Ta Ta Ta Ta Ta Ta Ta Ta Ta Ta Ta Ta Ta Ta Ta Ta Ta Ta Ta Ta Ta Ta Ta Ta Ta Ta Ta Ta Ta Ta Ta Ta Ta V V V S S V V V V V V S S V V V V V V S S V V V V V V S S V V V V V V S S V V V V V V S S V V V V V V S S V V V V V V S S V V V", "substrate_atoms": 40, "positions_from_the_learned_potential_A": [[-8.56, -8.07, 6.68], [-7.61, -6.72, 8.88], [-8.56, -8.07, 11.25], [-7.62, -6.77, 13.57], [-8.36, -8.14, 16.05], [-9.51, -5.38, 6.68], [-8.56, -4.04, 8.88], [-5.71, -8.07, 11.25], [-4.78, -6.68, 13.58], [-9.43, -5.32, 15.79], [-6.66, -5.38, 6.68], [-5.71, -4.04, 8.88], [-6.66, -5.38, 11.25], [-5.74, -4.01, 13.49], [-6.71, -5.27, 15.69], [-7.61, -2.69, 6.68], [-6.66, -1.35, 8.88], [-3.8, -5.38, 11.25], [-2.9, -4.02, 13.59], [-4.0, -5.24, 16.2], [-4.75, -2.69, 6.68], [-3.8, -1.35, 8.88], [-4.75, -2.69, 11.25], [-3.76, -1.31, 13.57], [-4.88, -2.67, 15.69], [-5.7, -0.0, 6.68], [-4.75, 1.34, 8.88], [-1.9, -2.69, 11.25], [-4.71, 1.34, 13.58], [-5.74, -0.09, 15.8], [-2.85, -0.0, 6.68], [-1.9, 1.34, 8.88], [-2.85, -0.0, 11.25], [-1.84, 1.3, 13.66], [-2.72, -0.16, 16.05], [-3.8, 2.69, 6.68], [-10.46, -6.72, 8.88], [-0.0, 0.0, 11.25], [-10.44, -6.76, 13.58], [-3.6, 2.54, 15.91], [-4.31, -5.03, 29.16], [-7.82, -7.69, 28.89], [-8.68, -4.87, 28.88], [-10.06, -6.75, 29.05], [-6.5, -5.76, 29.04], [-6.37, -3.57, 28.1], [-9.41, -7.98, 26.88], [-5.12, -5.96, 26.87], [-6.69, -8.27, 26.87], [-7.75, -5.74, 26.86], [-0.7, 0.49, 25.67], [-6.47, -5.8, 24.93], [-10.01, -6.76, 24.94], [-8.63, -4.84, 24.56], [-7.83, -7.73, 24.55], [-10.13, -8.97, 24.25], [-6.33, -3.58, 22.97], [-9.75, -6.37, 22.65], [-6.69, -6.2, 22.62], [-8.13, -8.08, 22.29], [-8.35, -4.52, 22.18], [-4.41, -4.94, 21.51], [-7.53, -9.34, 20.42], [-6.91, -4.64, 20.3], [-8.58, -6.77, 20.43], [-5.84, -7.11, 20.24], [-10.23, -8.9, 19.09], [-8.27, -4.54, 18.21], [-8.11, -8.0, 18.56], [-6.63, -6.33, 18.02], [-9.85, -6.39, 18.11], [-0.75, 0.53, 18.09], [-2.41, 1.69, 29.16], [-5.92, -0.96, 28.89], [-2.97, -0.84, 28.88], [-4.35, -2.72, 29.05], [-4.6, 0.96, 29.04], [-0.67, 0.46, 28.1], [-3.7, -3.95, 26.88], [-3.22, 0.76, 26.87], [-4.79, -1.55, 26.87], [-2.04, -1.71, 26.86], [-6.4, -3.55, 25.67], [-4.57, 0.93, 24.93], [-4.31, -2.72, 24.94], [-2.93, -0.81, 24.56], [-5.93, -1.0, 24.55], [-4.43, -4.94, 24.25], [-8.23, -10.31, 22.97], [-3.98, -2.38, 22.62], [-4.86, 0.57, 22.65], [-6.11, -1.37, 22.18], [-2.69, -0.38, 22.3], [-10.21, -8.91, 21.54], [-5.53, -2.69, 20.29], [-1.31, -0.55, 20.42], [-2.85, -2.87, 20.24], [-4.09, -0.41, 20.44], [-4.34, -4.99, 19.12], [-2.77, -0.44, 18.57], [-6.08, -1.44, 18.21], [-4.87, 0.67, 18.11], [-3.85, -2.39, 18.01], [-6.06, -3.78, 17.9]], "relaxed_positions_A": [[-8.56, -8.07, 6.68], [-7.61, -6.72, 8.88], [-8.56, -8.07, 11.25], [-7.63, -6.78, 13.54], [-8.38, -8.17, 16.06], [-9.51, -5.38, 6.68], [-8.56, -4.04, 8.88], [-5.71, -8.07, 11.25], [-4.8, -6.68, 13.56], [-9.45, -5.29, 15.81], [-6.66, -5.38, 6.68], [-5.71, -4.04, 8.88], [-6.66, -5.38, 11.25], [-5.74, -4.01, 13.48], [-6.74, -5.26, 15.68], [-7.61, -2.69, 6.68], [-6.66, -1.35, 8.88], [-3.8, -5.38, 11.25], [-2.91, -4.01, 13.56], [-4.05, -5.2, 16.21], [-4.75, -2.69, 6.68], [-3.8, -1.35, 8.88], [-4.75, -2.69, 11.25], [-3.76, -1.3, 13.54], [-4.9, -2.65, 15.68], [-5.7, -0.0, 6.68], [-4.75, 1.34, 8.88], [-1.9, -2.69, 11.25], [-4.72, 1.33, 13.56], [-5.77, -0.09, 15.81], [-2.85, -0.0, 6.68], [-1.9, 1.34, 8.88], [-2.85, 0.0, 11.25], [-1.83, 1.29, 13.62], [-2.7, -0.14, 16.06], [-3.8, 2.69, 6.68], [-10.46, -6.72, 8.88], [0.0, 0.0, 11.25], [-10.44, -6.75, 13.56], [-3.61, 2.55, 15.89], [-4.31, -5.03, 29.26], [-7.82, -7.69, 28.98], [-8.68, -4.87, 28.98], [-10.05, -6.76, 29.14], [-6.5, -5.76, 29.13], [-6.37, -3.57, 28.2], [-9.4, -7.98, 26.97], [-5.12, -5.96, 26.96], [-6.68, -8.27, 26.96], [-7.75, -5.75, 26.95], [-0.69, 0.49, 25.76], [-6.47, -5.8, 25.03], [-10.01, -6.76, 25.03], [-8.63, -4.84, 24.65], [-7.83, -7.73, 24.64], [-10.13, -8.97, 24.34], [-6.33, -3.59, 23.06], [-9.73, -6.37, 22.74], [-6.69, -6.2, 22.72], [-8.12, -8.09, 22.36], [-8.34, -4.51, 22.27], [-4.42, -4.94, 21.58], [-7.51, -9.36, 20.48], [-6.91, -4.64, 20.38], [-8.57, -6.79, 20.47], [-5.83, -7.12, 20.33], [-10.22, -8.91, 19.03], [-8.29, -4.53, 18.31], [-8.1, -8.01, 18.59], [-6.65, -6.3, 18.03], [-9.82, -6.38, 18.11], [-0.68, 0.48, 18.15], [-2.4, 1.69, 29.26], [-5.91, -0.96, 28.98], [-2.97, -0.84, 28.98], [-4.35, -2.72, 29.14], [-4.6, 0.96, 29.13], [-0.66, 0.46, 28.2], [-3.7, -3.95, 26.97], [-3.22, 0.76, 26.96], [-4.78, -1.55, 26.96], [-2.04, -1.71, 26.95], [-6.4, -3.55, 25.76], [-4.57, 0.93, 25.03], [-4.3, -2.72, 25.03], [-2.92, -0.81, 24.65], [-5.93, -1.0, 24.64], [-4.42, -4.94, 24.34], [-8.23, -10.31, 23.06], [-3.98, -2.37, 22.72], [-4.84, 0.55, 22.74], [-6.13, -1.38, 22.26], [-2.68, -0.39, 22.37], [-10.19, -8.93, 21.58], [-5.53, -2.69, 20.37], [-1.29, -0.56, 20.48], [-2.83, -2.88, 20.33], [-4.06, -0.42, 20.48], [-4.34, -5.0, 19.15], [-2.76, -0.45, 18.59], [-6.1, -1.44, 18.3], [-4.86, 0.63, 18.12], [-3.89, -2.39, 18.03], [-6.05, -3.79, 17.91]], "largest_force_eV_per_A": 0.04}, "run_times": ["structure search with the learned potential PET-MAD and D3 (104 atoms): 146 s on 16 vCPUs (Intel Xeon).", "r²SCAN+rVV10 relaxation of a slab in our DFT code, 3 runs (40 to 104 atoms): 66 to 324 s each on 16 vCPUs (AMD EPYC, Intel Xeon).", "r²SCAN+rVV10 single point of a slab in our DFT code (104 atoms): 163 s on 60 vCPUs (AMD EPYC).", "r²SCAN+rVV10 single point of a slab in our DFT code, 2 runs (40 to 64 atoms): 38 to 129 s each on 16 vCPUs (AMD EPYC, Intel Xeon)."]}